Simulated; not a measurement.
{"formula": "K3In2P3", "space_group": "Cmcm", "property": "relaxed structure and formation energy", "method": {"name": "r²SCAN+rVV10", "program": "dft"}, "notes": ["The hull is built from a list of measured and predicted phases of these elements, in the same method. Most of those were relaxed by a learned potential and then loosely by DFT, which in a few left the potential's cell as it was.", "A label such as K1 counts that element's sites, in the structure's order.", "The formation energy is relative to bcc K, fcc In and black P (measured enthalpies usually start from red P or else from white P, which lies higher).", "The gap in r²SCAN+rVV10 is typically 20 to 30% too narrow, by our tests."], "values": {"formation_energy_eV_per_atom": -0.507, "energy_above_hull_meV_per_atom": 24, "cohesive_energy_eV_per_atom": 2.84, "band_gap_eV": 1.5, "gap_is_direct": true, "least_direct_gap_eV": 1.5, "density_g_per_cm3": 3.12, "volume_Å3_per_atom": 29.27, "magnetic_order": "none", "dimensions_of_bonding": 3, "is_polar": false, "nearest_neighbours_Å": {"In–P": 2.54, "K–P": 3.2}, "neighbours": {"K1": "5 P (2 at 3.20, 1 at 3.23 and 2 at 3.53 Å) [KP₅ square pyramid; 1 more P at 4.16 Å]", "K2": "5 P at 3.24 to 3.77 Å and 2 In at 3.56 Å [1 more P at 4.10 Å]", "In": "4 P (2 at 2.54 and 2 at 2.73 Å) [InP₄ tetrahedron, angles 103 to 121°]", "P1": "4 In at 2.73 Å and 5 K (1 at 3.23, 2 at 3.53 and 2 at 3.77 Å)", "P2": "2 In at 2.54 Å (79° apart) and 5 K at 3.20 to 3.47 Å"}, "shortest_distances_of_other_pairs_Å": {"In–In": 3.25, "K–K": 3.73}, "lowest_mixture_of_other_formulas": [{"formula": "KInP", "space_group": "C2/m", "share_of_atoms": 0.75, "formation_energy_eV_per_atom": -0.52, "structure_is_from": "Alexandria"}, {"formula": "KP", "space_group": "P2_12_12_1", "share_of_atoms": 0.25, "formation_energy_eV_per_atom": -0.561, "structure_is_from": "the Materials Project"}], "energy_above_that_mixture_meV_per_atom": 24}, "structure": {"cell": {"a": 19.501, "b": 7.399, "c": 6.491}, "sites": [["K", "4c", 0, 0.1247, 0.25], ["K", "8g", 0.1838, 0.8433, 0.25], ["In", "8e", 0.4131, 0, 0], ["P", "4c", 0, 0.6875, 0.25], ["P", "8g", 0.1509, 0.2962, 0.25]], "relaxed_in": "r²SCAN+rVV10", "before_relaxation": {"source": "a calculated one from the Open Quantum Materials Database", "space_group": "P2_1/m", "cell": {"a": 7.518, "b": 6.548, "c": 10.597, "beta": 110.66}, "sites": [["K", "2e", 0.0397, 0.25, 0.3962], ["K", "2e", 0.1366, 0.25, 0.0331], ["K", "2e", 0.6521, 0.25, 0.6474], ["In", "4f", 0.3893, 0.5007, 0.8293], ["P", "2e", 0.1159, 0.25, 0.7193], ["P", "2e", 0.4993, 0.25, 0.3156], ["P", "2e", 0.6783, 0.25, 0.9848]]}}, "notes_on_the_results": {"notes": ["DFT reaches this structure both by itself and after a learned potential has taken the relaxation's first steps. No distortion of lower symmetry was looked for, except any that an order of spins or orbitals brings, so the crystal may be unstable against one.", "The crystal's relaxation began in space group P2_1/m with 16 atoms in the primitive cell, and ended within 0.03 Å of the higher symmetry of space group Cmcm.", "Through its 4 P, In shares edges with 3 In, and corners with 2 In (In–P–In 119°). That count leaves out K.", "Another structure of this formula, one from OQMD in space group P2_1/m, is level with the crystal, and has nearly the same volume.", "No moments survive from a start with parallel spins.", "The band gap is direct, at the zone-boundary point k = (1, 0, 0). Here k is in the reciprocal axes of the conventional cell."], "on_the_method": {"known_error": "On compounds with a large volume per atom in our tests, it missed measured formation enthalpies by 0.06 eV per atom and volumes by 1.7% on average. Its competing phases and elements may have used any of our builds. Put on one zero, their energies agreed within 0.13 meV per atom in nine of ten, but about one magnetic run in fifty ended in another state."}}, "run_times": {"relaxation_and_ground_state": ["The learned potential PET-MAD, first guess at the structure, which DFT may not use (16 atoms): 15 s on 4 vCPUs (AMD EPYC).", "r²SCAN+rVV10 single point, 2 runs (16 atoms, 24 k-points, spin-polarised): 9 to 21 s each on 16 vCPUs (Intel Xeon).", "r²SCAN+rVV10 relaxation, 4 runs (16 atoms): from 8 s (12 k-points, 6 steps) to 15 s (24 k-points, 6 steps) on 16 vCPUs (Intel Xeon), summing to 48 s.", "r²SCAN+rVV10 single point with band energies, 2 runs (16 atoms, 24 k-points): 17 s (bands at 75 k-points) and 19 s (bands at 16 k-points) on 16 vCPUs.", "Together these used 31 vCPU-minutes."]}}